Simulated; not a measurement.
{"what": "The least recoil energy that knocks MoF₃ off a surface, as in sputtering and in the ion step of plasma atomic layer etching", "surface": "a monolayer of MoS₂, then modified (S replaced by F: 4 in the cell, or 2.9 per nm²)", "kick": "It's given to the group MoF₃, led by its Mo, with ligands that it shared with its neighbours, along the outward normal. All its atoms get the same velocity, whereas a real collision usually hits one. Of a recoil of the Mo alone, only 63% would be the motion of the group as a whole, so its threshold could be quite different.", "series": "Other records change the material, its ending, the modifier, its coverage, the kicked atoms or the angle.", "method": "Born–Oppenheimer molecular dynamics in plane-wave PAW DFT, with r²SCAN in VASP, a cutoff of 400 eV and no dipole correction. It has Γ alone, Gaussian smearing of 0.08 eV, whose free energy it follows, and the PAW files F, Mo and S.", "search": "The kicked atoms are given one common velocity, and the rest start still, at 0 K. Velocity Verlet moves them on VASP's forces, with no thermostat and a time step that keeps each move under about 0.1 Å. As bonds stretch, the electrons are solved again from spin-polarised starts, and a lower state is taken. A trial near the threshold then goes back to about where that state became the lower. The energy that it still gains is added to the outward motion of the kicked atoms and their ligands. A trial ends once the leading atom has turned back, or has come clear, with whatever it carries, by 2.5 Å more than the covalent radii's sum and at least 4 Å, or by 0.8 Å less once it's over the whole slab and pulled by under 0.2 eV/Å. One that does neither in 1.6 ps or 700 steps, or that nears the slab's next image, counts as not leaving. One that is clear counts as leaving if it has energy to spare. That is its kinetic energy along the normal, less the binding that remains and the numerical drift of the total energy, of which a hot molecule, or one with atoms that weren't kicked, is charged only its rise's share. The binding comes from the slab and the fragment calculated apart, each neutral and as it stands. Kicks are tried until one that takes it off and one that doesn't lie within 6%. That assumes that a stronger kick never does less, which can fail where the atom runs into others or can take them with it. Where that seemed likely, a weaker kick was tried too.", "limits": "This is one site and one direction, and counts only the first flight. What leaves is taken to be neutral, and the electrons stay in their lowest state that was found. Their total spin is free to change, which a real flight may be too quick for, and would then cost more. There are no vibrations, which would spread the threshold, and no spin–orbit coupling, which would lower it for a heavy open-shell atom. It isn't the ion energy at which sputtering begins, since an ion passes on only part of its energy, and that has to be turned outwards.", "check_against_measurements": "Three thresholds in r²SCAN were checked against electron-beam damage. A threshold's largest part is the energy to free an atom, which was checked by 24 elements' cohesive energies, without zero-point or spin–orbit terms. In r²SCAN those are a mean of 0.36 eV (6%) off, and the differences between elements 0.51 eV (25%), of which 94% have the right sign. The three thresholds meet the marks that were set beforehand, and those differences miss theirs, of 20%. Neither check has a surface of this sort, so it's unchecked.", "slab": "Mo₁₆F₄S₂₈, over 140 Å². The sheet has the bulk crystal's lattice, and hangs free. The modified layer is the lowest, in r²SCAN+rVV10 in our DFT code, of those that learned potentials proposed after 11,507 trial structures. A plasma leaves a layer that is less ordered, and often thicker. Its lattice is r²SCAN+rVV10's, from our DFT code. Its free atoms were relaxed in r²SCAN in VASP, to a largest force of 0.04 eV/Å.", "threshold_in_r²SCAN": {"eV": 9.7, "between_eV": [9.549, 10.07], "found": "where the spare energy vanishes, by interpolation", "the_Mo_leaves_just_above_it_as": "MoF₃", "ratio_to_the_frozen_removal_energy": 0.97}, "the_kicked_atoms": {"about": "In r²SCAN, before the kick. Bonds are judged by distance, up to 1.25 times the covalent radii's sum, but none is counted between a compound's cations, and only one for an H on a non-metal. Bader's charges scatter by about 0.1 e between like atoms.", "kicked_mass_Da": 152.9, "depth_of_the_Mo_under_the_highest_atom_Å": 1.51, "bonds_to_the_rest_Å": {"Mo–S": [2.35, 2.4, 2.4], "F–Mo": [2.17, 2.17, 2.22, 2.35]}, "bonds_within_the_group_Å": {"Mo–F": [2.08, 2.1, 2.25]}, "Bader_charges_e": {"the_kicked_Mo": 1.33, "the_whole_group": -0.69, "mean_of_the_atoms_that_hold_it": {"Mo": 1.18, "S": -0.59}}, "the_slab's_gap_on_these_k_points_eV": 0.55}, "frozen_removal_energy": {"about": "The energy to take the kicked atoms far away with every atom frozen, theirs and the slab's, as single points on the r²SCAN structure. The slab and the free atoms are each neutral, and each the lowest that a few starting spins led to. The other methods start from r²SCAN's electronic states, and only rVV10 has long-range dispersion. Nothing relaxes, so it's more than a desorption energy.", "eV": {"r²SCAN": 9.96, "r²SCAN+rVV10": 10.52, "PBEsol": 10.75, "RPBE": 7.95, "HSE06": 9.32}, "the_methods": "agree that it costs energy", "spread_eV": 2.8, "spread_%_of_r²SCAN's": 28.1, "moments_in_r²SCAN_μB": {"free MoF₃": 3, "the slab that is left": 0.99}}, "trials_in_r²SCAN": [{"kick_eV": 8.815, "outcome": "the Mo was still attached when the time ran out", "after_fs": 1601, "steps_calculated": 497, "highest_rise_of_the_group's_centre_Å": 6.2, "gained_by_changes_of_spin_state_eV": 0.04, "drift_of_the_total_energy_%_of_the_kick": 3.4}, {"kick_eV": 9.549, "outcome": "MoF₃ comes clear, but would fall back", "after_fs": 962, "steps_calculated": 313, "highest_rise_of_the_group's_centre_Å": 6.56, "binding_that_remains_eV": 0.06, "spare_eV": -0.05, "gained_by_changes_of_spin_state_eV": 0.04, "drift_of_the_total_energy_%_of_the_kick": 3.8}, {"kick_eV": 10.07, "outcome": "MoF₃ leaves", "after_fs": 572, "steps_calculated": 200, "highest_rise_of_the_group's_centre_Å": 5.88, "kinetic_energy_along_the_normal_eV": 0.31, "binding_that_remains_eV": 0.1, "spare_eV": 0.13, "gained_by_changes_of_spin_state_eV": 0.08, "drift_of_the_total_energy_%_of_the_kick": 2.7}, {"kick_eV": 11.2, "outcome": "MoF₃ leaves", "after_fs": 283, "steps_calculated": 96, "highest_rise_of_the_group's_centre_Å": 5.55, "kinetic_energy_along_the_normal_eV": 2.38, "binding_that_remains_eV": 0.07, "spare_eV": 2.21, "gained_by_changes_of_spin_state_eV": 0.08, "drift_of_the_total_energy_%_of_the_kick": 1.4}, {"kick_eV": 14.24, "outcome": "MoF₃ leaves", "after_fs": 123, "steps_calculated": 54, "highest_rise_of_the_group's_centre_Å": 3.76, "kinetic_energy_along_the_normal_eV": 5.88, "binding_that_remains_eV": 0.15, "spare_eV": 5.66, "gained_by_changes_of_spin_state_eV": 0.03, "drift_of_the_total_energy_%_of_the_kick": 0.6}], "the_slowest_flight_that_left": {"about": "In r²SCAN, after the kick of 10.07 eV. The rise, the kinetic energy and the pull are along the normal, for the centre of mass of the kicked atoms with any ligands that hung on them, less any that have broken away. Their moment is that within the PAW spheres, which hold only part of it.", "columns": ["fs", "rise_Å", "kinetic_energy_eV", "the_cell's_potential_energy_eV", "pull_back_eV_per_Å", "moment_μB"], "rows": [[15.75, 0.53, 7.42, 2.43, 7.52, 0.0], [34.05, 1.02, 4.24, 4.44, 4.76, 2.13], [60.21, 1.55, 2.56, 5.62, 2.27, 2.37], [89.63, 2.02, 1.66, 6.08, 1.57, 2.59], [128.86, 2.53, 1.17, 6.2, 0.58, 2.49], [170.43, 3.03, 1.23, 5.97, -0.94, 2.45], [209.66, 3.53, 1.15, 6.19, 0.95, 2.59], [255.43, 4.03, 0.88, 6.88, -0.16, 1.75], [305.62, 4.51, 0.47, 6.13, 1.41, 2.39], [402.02, 5.0, 0.14, 6.68, -0.07, 2.7], [510.99, 5.5, 0.23, 5.88, -0.66, 2.68]], "hardest_pull_eV_per_Å": 7.64, "at_a_rise_of_Å": 0.7, "as_MoF₃_comes_clear": {"angle_from_the_normal_deg": 26, "kinetic_energy_of_its_sideways_motion_eV": 0.07, "kinetic_energy_of_its_rotation_and_vibration_eV": 1.41, "kinetic_energy_of_the_slab_eV": 1.58, "largest_move_of_an_atom_of_the_slab_Å": 3.39}}, "tests_of_the_method": {"The frozen removal energy in r²SCAN on a shifted 2×2 mesh": {"eV": 9.9, "difference_eV": -0.06, "difference_%": -0.6}}, "structure": {"about": "In Å, with atoms counted from 0.", "cell": [[12.693, 0.0, 0.0], [-6.346, 10.992, 0.0], [0.0, 0.0, 17.1]], "symbols": ["S", "S", "S", "S", "S", "S", "S", "S", "S", "S", "S", "S", "S", "S", "S", "S", "Mo", "Mo", "Mo", "Mo", "Mo", "Mo", "Mo", "Mo", "Mo", "Mo", "Mo", "Mo", "Mo", "Mo", "Mo", "Mo", "S", "S", "S", "S", "S", "S", "S", "S", "S", "S", "S", "F", "F", "F", "S", "F"], "positions": [[1.574, 0.928, 2.048], [0.066, 3.707, 2.04], [-1.662, 6.45, 1.927], [-3.186, 9.16, 2.026], [4.7, 0.928, 2.046], [3.166, 3.681, 2.009], [1.577, 6.321, 2.079], [-0.024, 9.173, 2.0], [7.929, 0.891, 2.036], [6.41, 3.633, 1.916], [4.76, 6.532, 1.929], [3.166, 9.122, 2.052], [11.133, 0.904, 2.043], [9.516, 3.658, 1.964], [7.92, 6.415, 1.971], [6.323, 9.17, 2.025], [-0.008, 1.858, 3.588], [-1.615, 4.646, 3.475], [-3.2, 7.316, 3.532], [-4.783, 10.059, 3.596], [3.134, 1.87, 3.613], [1.674, 4.49, 3.633], [-0.09, 7.273, 3.442], [-1.612, 10.077, 3.594], [6.324, 1.849, 3.561], [4.822, 4.667, 3.359], [3.2, 7.265, 3.573], [1.575, 10.044, 3.591], [9.529, 1.845, 3.573], [7.937, 4.57, 3.498], [6.352, 7.323, 3.521], [4.747, 10.058, 3.616], [1.554, 0.91, 5.14], [-1.579, 6.385, 5.096], [-3.197, 9.113, 5.129], [-0.006, 9.049, 5.09], [7.919, 0.921, 5.121], [6.268, 3.728, 5.039], [4.794, 6.328, 5.08], [11.105, 0.937, 5.143], [9.533, 3.707, 5.082], [4.745, 0.949, 5.142], [3.141, 9.087, 5.144], [1.981, 6.066, 4.99], [7.922, 6.354, 4.79], [-0.011, 3.624, 4.852], [-0.007, -1.896, 5.141], [2.713, 3.412, 5.073]], "held_atoms": [], "kicked_atoms": [21, 43, 47, 45], "direction_of_the_kick": [0, 0, 1], "moves_of_over_0.2_Å_by_the_end_of_the_trial_at_10.07_eV": {"S 0": [-0.01, -0.02, 0.83], "S 1": [-0.21, -0.08, 1.08], "S 2": [0.11, 0.02, 1.08], "S 3": [-0.04, 0.02, 0.91], "S 4": [0.06, 0.03, 0.7], "S 5": [-0.3, 0.23, 3.37], "S 6": [0.01, 0.13, 1.26], "S 7": [-0.11, 0.06, 0.93], "S 8": [0.0, 0.07, 0.94], "S 9": [-0.13, 0.06, 0.81], "S 10": [0.1, 0.06, 0.87], "S 11": [-0.07, 0.19, 0.89], "S 12": [-0.2, 0.08, 0.93], "S 13": [-0.07, 0.07, 0.91], "S 14": [0.03, 0.1, 0.88], "S 15": [-0.19, 0.19, 0.97], "Mo 16": [-0.12, -0.06, 0.87], "Mo 17": [-0.12, -0.09, 1.01], "Mo 18": [0.0, 0.05, 0.96], "Mo 19": [-0.04, 0.03, 0.87], "Mo 20": [0.09, -0.02, 0.72], "Mo 21": [0.82, -1.56, 6.23], "Mo 22": [0.05, 0.22, 1.11], "Mo 23": [-0.07, 0.09, 0.87], "Mo 24": [-0.06, 0.04, 0.83], "Mo 25": [-0.11, 0.02, 0.92], "Mo 26": [0.07, 0.23, 0.83], "Mo 27": [-0.13, 0.04, 0.96], "Mo 28": [-0.08, 0.15, 0.99], "Mo 29": [-0.12, 0.08, 0.84], "Mo 30": [0.02, 0.14, 0.91], "Mo 31": [-0.23, 0.21, 0.99], "S 32": [0.05, 0.11, 0.83], "S 33": [0.05, -0.04, 1.02], "S 34": [-0.08, 0.04, 0.94], "S 35": [-0.12, 0.2, 1.03], "S 36": [-0.15, 0.1, 0.9], "S 37": [-0.08, 0.07, 0.84], "S 38": [-0.04, 0.14, 0.84], "S 39": [-0.05, 0.21, 1.03], "S 40": [-0.18, 0.13, 0.99], "S 41": [-0.08, 0.08, 0.84], "S 42": [-0.16, 0.06, 0.98], "F 43": [0.06, -1.85, 3.6], "F 44": [0.0, 0.12, 0.87], "F 45": [1.94, -0.3, 6.7], "S 46": [-0.1, 0.16, 0.9], "F 47": [1.41, -0.06, 5.56]}}, "run_times": ["r²SCAN relaxation in VASP (48 atoms): 498 s on 16 vCPUs (AMD EPYC).", "single point in VASP (r²SCAN), 8 runs (44 to 48 atoms): 112 to 781 s each on 16 vCPUs (AMD EPYC, Intel Xeon).", "single points of a free atom or molecule in VASP, in several spin states (r²SCAN), 5 runs (4 atoms): 225 to 508 s each on 16 vCPUs (AMD EPYC, Intel Xeon).", "a leg of a r²SCAN trajectory in VASP, 23 runs (48 atoms): 985 to 4,719 s each on 16 vCPUs (AMD EPYC, Intel Xeon).", "single points in VASP (r²SCAN, r²SCAN+rVV10, PBEsol, RPBE), 2 runs (44 to 48 atoms): 111 to 205 s each on 16 vCPUs (AMD EPYC).", "single points of a free atom or molecule in VASP, in several spin states (r²SCAN, r²SCAN+rVV10, PBEsol, RPBE) (4 atoms): 472 s on 16 vCPUs (Intel Xeon).", "r²SCAN single point in VASP, with Bader's charges by critic2 (48 atoms): 163 s on 16 vCPUs (AMD EPYC).", "single points in VASP (r²SCAN, HSE06), 2 runs (44 to 48 atoms): 647 to 1,271 s each on 16 vCPUs (AMD EPYC).", "single points of a free atom or molecule in VASP, in several spin states (r²SCAN, HSE06) (4 atoms): 677 s on 16 vCPUs (Intel Xeon)."]}